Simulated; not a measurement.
{"formula": "Y4GaSiN", "space_group": "Cmcm", "property": "relaxed structure and formation energy", "method": {"name": "r²SCAN", "program": "dft", "known_error": "On alloys and other crystals with few anions or none in our tests, it missed measured formation enthalpies by 0.05 eV per atom and volumes by 1.5% on average. Its competing phases and elements may have used any of our builds. Put on one zero, their energies agreed within 0.13 meV per atom in nine of ten, but about one magnetic run in fifty ended in another state."}, "notes": ["A learned potential took the relaxation's first steps, and DFT finished it. No distortion of lower symmetry was looked for, except any that an order of spins or orbitals brings, so the crystal may be unstable against one.", "The hull is built from a list of measured and predicted phases of these elements, in the same method. Most of those were relaxed by a learned potential and then loosely by DFT, which in a few left the potential's cell as it was.", "In our tests the cohesive energies of 22 transition metals missed by 0.4 eV per atom on average, and a compound carries its elements' errors in proportion.", "The states at the Fermi level are averaged over about 0.1 eV.", "A label such as Y1 counts that element's sites, in the structure's order.", "Our list of phases has no other structure of this formula, so none was compared."], "caution": "Some of these results are doubtful; see the notes after them.", "structure": {"cell": {"a": 6.485, "b": 15.331, "c": 6.483}, "sites": [["Y", "4c", 0, 0.0809, 0.25], ["Y", "4c", 0, 0.4195, 0.25], ["Y", "8d", 0.25, 0.25, 0], ["Ga", "4c", 0, 0.6132, 0.25], ["Si", "4c", 0, 0.8866, 0.25], ["N", "4c", 0, 0.2484, 0.25]], "relaxed_in": "r²SCAN", "before_relaxation": {"source": "a calculated one from the Alexandria database", "space_group": "Cmcm", "cell": {"a": 6.516, "b": 15.328, "c": 6.514}, "sites": [["Y", "4c", 0, 0.0802, 0.25], ["Y", "4c", 0, 0.4188, 0.25], ["Y", "8d", 0.25, 0.25, 0], ["Ga", "4c", 0, 0.6132, 0.25], ["Si", "4c", 0, 0.8864, 0.25], ["N", "4c", 0, 0.2495, 0.25]]}}, "values": {"formation_energy_eV_per_atom": -1.009, "energy_above_hull_meV_per_atom": 78, "cohesive_energy_eV_per_atom": 5.12, "band_gap_eV": 0.0, "states_at_fermi_level_per_eV_per_atom": 0.12, "unenhanced_sommerfeld_coefficient_mJ_per_K2_per_mol_of_atoms": 0.29, "density_g_per_cm3": 4.82, "volume_Å3_per_atom": 23.02, "magnetic_order": "none", "dimensions_of_bonding": 3, "is_polar": false, "nearest_neighbours_Å": {"Y–N": 2.29, "Y–Ga": 2.97, "Y–Si": 2.98}, "neighbours": {"Y1": "1 N at 2.57 Å, 3 Si (1 at 2.98 and 2 at 3.28 Å), 2 Ga at 3.28 Å and 4 Y at 3.46 Å", "Y2": "1 N at 2.62 Å, 3 Ga (1 at 2.97 and 2 at 3.28 Å), 2 Si at 3.28 Å and 4 Y at 3.46 Å", "Y3": "2 N at 2.29 Å (180° apart), 2 Si at 3.11 Å, 2 Ga at 3.11 Å and 8 Y (4 at 3.24 and 4 at 3.46 Å)", "Ga": "9 Y (1 at 2.97, 4 at 3.11 and 4 at 3.28 Å)", "Si": "9 Y (1 at 2.98, 4 at 3.11 and 4 at 3.28 Å)", "N": "6 Y (4 at 2.29, 1 at 2.57 and 1 at 2.62 Å) [NY₆ octahedron, uneven bonds]"}, "lowest_mixture_of_other_formulas": [{"formula": "Y5Si3", "space_group": "P6_3/mcm", "share_of_atoms": 0.343, "formation_energy_eV_per_atom": -0.784, "structure_is_from": "the Materials Project"}, {"formula": "YN", "space_group": "Fm-3m", "share_of_atoms": 0.286, "formation_energy_eV_per_atom": -1.959, "structure_is_from": "the Materials Project"}, {"formula": "Y12Ga7Si", "space_group": "I4/mcm", "share_of_atoms": 0.286, "formation_energy_eV_per_atom": -0.677, "structure_is_by_analogy": true}, {"formula": "YGa", "space_group": "Cmcm", "share_of_atoms": 0.086, "formation_energy_eV_per_atom": -0.764, "structure_is_from": "the Materials Project"}], "energy_above_that_mixture_meV_per_atom": 78}, "notes_on_the_results": {"notes": ["The formation energy is relative to hcp Y (ferromagnetic in r²SCAN, unlike the real metal; the moments lower that metal by about 40 meV per Y atom), α-Ga, diamond Si and N₂ molecules.", "No lower state came from starting with parallel spins.", "It has no gap, as the valence and conduction bands overlap, by at least 0.39 eV.", "Its bands, in r²SCAN, touch or overlap only slightly, and that functional can close a real gap."]}, "run_times": {"relaxation_and_ground_state": ["The learned potential PET-MAD, first guess at the structure, which DFT may not use (14 atoms): 11 s on 4 vCPUs (Intel Xeon).", "r²SCAN single point, 2 runs (14 atoms): 19 s (120 k-points, light settings) and 29 s (36 k-points, spin-polarised) on 4 vCPUs (Intel Xeon).", "r²SCAN single point, 3 runs (14 atoms): from 7 s to 16 s (both of those: 120 k-points, spin-polarised, light settings) on 16 vCPUs, summing to 32 s.", "r²SCAN relaxation (14 atoms, 120 k-points, 5 steps): 8 s on 16 vCPUs (AMD EPYC).", "r²SCAN single point with band energies, 4 runs (14 atoms, 144 k-points): from 8 s (bands at 28 k-points) to 19 s (bands at 395 k-points) on 16 vCPUs, summing to 56 s.", "Together these used 30 vCPU-minutes."]}}